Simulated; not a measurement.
{"formula": "Rb3ZrSe3", "space_group": "C2/m", "property": "effective masses", "method": {"name": "r²SCAN+rVV10 without spin–orbit coupling or phonons, as the bare bands' conductivity masses, averaged over each edge's carriers at 300 K", "program": "The DFT code and BoltzTraP2 26.3.1"}, "notes": ["A carrier's mass is the harmonic mean over directions.", "The distance to the next band is the least at one k-point, among the states within 0.1 eV of the edge.", "Values are capped at 50 mₑ. A heavier mass is only rough, and the interpolation's noise can make it far too light.", "Coordinates of k are in the reciprocal axes of the conventional cell."], "caution": "Some of these results are doubtful; see the notes after them.", "structure": {"cell": {"a": 9.155, "b": 13.73, "c": 8.416, "beta": 104.09}, "sites": [["Rb", "4g", 0, 0.1695, 0], ["Rb", "4h", 0, 0.2734, 0.5], ["Rb", "4i", 0.3904, 0, 0.1357], ["Zr", "4i", 0.1563, 0, 0.6394], ["Se", "4i", 0.1175, 0, 0.3193], ["Se", "8j", 0.209, 0.3484, 0.2225]], "relaxed_in": "r²SCAN+rVV10", "starting_structure": "a calculated one from the Alexandria database"}, "values": {"electron_mass_mₑ": 0.5, "electron_masses_by_direction_mₑ": {"at 2° from [10−1]": 0.4, "at 7° from [101]": 0.56, "along b": 0.58}, "electron_density_of_states_mass_mₑ": 0.49, "effective_density_of_conduction_states_at_300_K_per_cm3": 8.7e+18, "conduction_bottom_at": "Γ", "distance_to_the_next_conduction_band_eV": 0.5, "hole_mass_mₑ": 4.3, "hole_masses_by_direction_mₑ": {"at 12° from the normal to the ab plane": 2.7, "at 12° from a": 3.3, "along b": "over 50"}, "hole_density_of_states_mass_mₑ": 5.7, "effective_density_of_valence_states_at_300_K_per_cm3": 3.5e+20, "valence_top_at": "zone-boundary point k = (0.5, 0.5, 0)", "distance_to_the_next_valence_band_eV": 2.37}, "ground_state": {"method": "r²SCAN+rVV10", "program": "dft", "energy_above_hull_meV_per_atom": 35, "magnetic_order": "none"}, "notes_on_the_results": {"notes": ["Holes, whose edge lies at the zone-boundary point k = (0.5, 0.5, 0): 2.68 mₑ at 12° from the normal to the ab plane, 3.30 at 12° from a and 54 along b, with a harmonic mean of 4.32. Their density-of-states mass, with all bands and valleys, is 5.74 mₑ. At the edge's own wavevector, the next band lies 2.56 eV lower. Among the states within 0.1 eV of the edge, that vertical distance falls to about 2.37 eV.", "The gap of these bands, 0.55 eV, is well under HSE06's with spin–orbit coupling, 0.96, so their edges may be other states than the real ones, or have other shapes.", "The remaining notes are on the crystal's structure and ground state.", "At its size, the gap in r²SCAN+rVV10 is typically 20 to 40% too narrow, by our tests, and can be under half the real one."], "on_the_method": {"known_error": "We have no test on bands as narrow as its holes', whose masses depend strongly on the functional, and whose real carriers often hop as small polarons."}}, "run_times": {"this_property": ["r²SCAN+rVV10 single point with band energies, 5 runs (14 atoms, 45 k-points): from 16 s (bands at 39 k-points) to 73 s (bands at 320 k-points) on 16 vCPUs (Intel Xeon), summing to 4.3 min.", "BoltzTraP2, band interpolation and Boltzmann transport (14 atoms, 3 bands, 343 irreducible k-points): 3 s on 4 vCPUs (AMD EPYC).", "Together these used 70 vCPU-minutes."]}}